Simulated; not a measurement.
{"fragment": "cyclo[C(C)CCHCHCHCH]", "formula": "C7H4", "face": "Mo(110)", "about": "Part of a network of reactions for the thermal atomic layer deposition of Mo on itself. The slab was cut from the crystal at rev-vdW-DF2's lattice (a = 3.149 Å), and is 6.7 Å thick, with its lowest 50% of atoms held. In rev-vdW-DF2's tests of this slab with Cl, CO and an adatom, a finer k-mesh than the energies' moved an energy of adsorption by up to 0.03 eV (1.5%), a wider cell (where the site was the same) by 0.02 eV (0.8%), and more held layers by 0.02 eV (0.9%), where the percentages are of those energies' mean size. ", "method": "Plane-wave PAW DFT. rev-vdW-DF2 made the structures and vibrations, from starts that learned potentials proposed, and r²SCAN+rVV10, optB88-vdW and RPBE are single points on those structures. optB88-vdW is close kin to rev-vdW-DF2, so their agreement shows little, and RPBE has no dispersion, so it binds large fragments too weakly. A star marks what is adsorbed. Each fragment is alone in its cell on a clean face, where a film that grows is crowded and rough. Energies are electronic, with no zero-point energy unless they say so. The slab is Mo64, with its lowest 32 atoms held, in a cell of 1.12 nm² by 22.5 Å, with a dipole correction. Its k-mesh is 2×2 shifted for structures and 3×3 for energies, which are extrapolated from a Gaussian smearing of 0.2 eV. Each energy had a search for lower electronic states. rev-vdW-DF2's also tested for a magnet, and the other methods have spin only where it found one. Free molecules and solids were relaxed in rev-vdW-DF2 too, in cells and meshes of their own, and each method has one cutoff for them and the slab. Atoms count as bonded within 1.22 times the sum of their covalent radii plus 0.1 Å, and hollows of different stacking aren't told apart. Wavenumbers are with the slab held still, so by the reduced mass the stretch of a bond to one of its atoms is too low, by up to about half where that atom is much the lighter.", "search": "The learned potential PET-MAD relaxed 112 starts, which were made by docking it at random sites. It then tried 96 changes to the lowest. Another learned potential relaxed 144 more starts. DFT relaxed 5 of the proposed structures.", "known_errors": ["Against 9 binding energies of H, O and small molecules on Ru, Rh and Ir, derived from measurements, the mean absolute error was 0.33 eV (29% of the mean size) in rev-vdW-DF2, 0.49 (43%) in r²SCAN+rVV10, 0.33 (29%) in optB88-vdW and 0.29 (25%) in RPBE. In rev-vdW-DF2, all of them were too strong. RPBE's error is mostly that of NH₃ and two alkanes, which it binds too weakly or not at all. In rev-vdW-DF2, 7 differences between them of over 0.2 eV (0.61 on average) were 25% off, and 100% had the right sign. So rev-vdW-DF2 missed our pass mark (0.2 eV and 25%, with differences under 50% off and 85% right in sign). Trends between faces are barely tested. No measured case had a halogen, a precursor or a large ligand, or was on Mo or a compound.", "A random 75 early fragments were searched again, about three times as hard and from another seed. In rev-vdW-DF2 that found a state over 0.1 eV lower (3% of a mean formation energy) in 6 of them, by at most 0.8 eV. The larger ones among them had had about 50 to 65 starts on PET-MAD, where later ones have 112."], "first_starts_that_became_something_else_on_PET-MAD": {"cyclo[C(C)CCHCCHCH]* + H*": 2, "cyclo[C(C)CCHCHCHC]* + H*": 1}, "formation_energy_eV": {"reaction": "7 CH4(g) → cyclo[C(C)CCHCHCHCH]* + 12 H2(g)", "rev-vdW-DF2": 6.01, "r²SCAN+rVV10": 6.89, "optB88-vdW": 6.16, "RPBE": 8.44, "range": "2.43 eV, 35% of their mean size (0.88 eV without RPBE)", "signs": "agree"}, "in_rev-vdW-DF2": {"bonded": "C to 3 Mo (×2); C to 1 Mo (×4); C to 2 Mo", "bonds_to_the_slab_Å": {"C1–Mo(s)": [2.08, 2.12, 2.19], "C2–Mo(s)": [2.11], "C3–Mo(s)": [2.19, 2.35, 2.59], "C4–Mo(s)": [2.2], "C6–Mo(s)": [2.56], "C8–Mo(s)": [2.38], "C10–Mo(s)": [2.43, 2.61]}, "own_bonds_Å": {"C1–C2": 1.46, "C2–C3": 1.48, "C3–C4": 1.48, "C4–C6": 1.44, "C6–C8": 1.43, "C2–C10": 1.47, "C8–C10": 1.46}, "bader_charge_e": -1.95, "bader_charges_e": {"C1": -0.81, "C2": -0.12, "C3": -0.46, "C4": -0.2, "C6": -0.15, "C8": -0.17, "C10": -0.22}, "work_function_eV": {"clean": 4.84, "with_it": 4.54}, "d_band_centre_of_the_bonded_atoms_when_clean_eV": -0.21, "largest_move_of_a_slab_atom_Å": 0.2, "wavenumbers_cm-1": "136 183 210 228 283 391 445 489 499 547 559 572 667 684 705 791 816 867 914 933 972 1079 1093 1142 1183 1267 1279 1355 1379 2882 3044 3053 3072", "poses_and_their_eV_above_it_on_the_structures_mesh": [["C to 3 Mo (×2); C to 1 Mo (×4); C to 2 Mo", 0.0], ["C to 3 Mo; C to 1 Mo (×4); C to 2 Mo (×2)", 0.04], ["C to 3 Mo; C to 1 Mo (×4); C to 2 Mo (×2)", 0.08], ["C to 4 Mo; C to 2 Mo (×2); C to 3 Mo; C to 1 Mo (×3)", 0.26]], "structure_Å": "C1 0.00 0.00 1.34; C2 1.18 0.58 1.99; C3 2.44 -0.14 1.73; C4 3.68 0.50 2.21; H5 4.45 -0.10 2.71; C6 3.72 1.94 2.38; H7 4.61 2.38 2.84; C8 2.53 2.73 2.31; H9 2.51 3.69 2.83; C10 1.27 2.05 2.05; H11 0.33 2.59 2.31; Mo(s) 1.39 0.90 -0.09; Mo(s) -1.43 0.91 0.06; Mo(s) -0.37 -1.64 0.11; Mo(s) 2.40 -1.68 0.17; Mo(s) 4.18 0.88 0.10; Mo(s) 3.21 3.38 0.12; Mo(s) 0.41 3.46 0.03"}, "run_times": ["a search for a fragment's poses with the learned potential PET-MAD (75 atoms): 331 s on 16 vCPUs (AMD EPYC).", "relaxations with a learned potential, and not DFT (75 atoms): 19 s on one shared H100.", "rev-vdW-DF2 relaxation of a slab, 6 runs (64 to 75 atoms): 29 to 139 s each on 16 vCPUs (AMD EPYC).", "rev-vdW-DF2 single point on a slab, with a search for lower electronic states, 3 runs (64 to 75 atoms): 19 to 386 s each on 16 vCPUs (AMD EPYC).", "r²SCAN+rVV10 single point on a slab, with a search for lower electronic states, 2 runs (64 to 75 atoms): 123 to 186 s each on 16 vCPUs (AMD EPYC).", "optB88-vdW single point on a slab, with a search for lower electronic states, 2 runs (64 to 75 atoms): 37 to 44 s each on 16 vCPUs (AMD EPYC).", "RPBE single point on a slab, with a search for lower electronic states, 2 runs (64 to 75 atoms): 32 to 48 s each on 16 vCPUs (AMD EPYC).", "rev-vdW-DF2 force constants of an adsorbate by finite differences in the DFT code, 2 runs (75 atoms): 618 to 726 s each on 16 vCPUs (AMD EPYC)."]}